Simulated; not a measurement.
{"formula": "TaNbAu4", "space_group": "Cmmm", "property": "Mössbauer parameters", "of": {"nucleus": "197Au"}, "method": {"name": "r²SCAN", "program": "dft", "known_error": "Those of linear gold(I) were 11 to 38% too small, and those of square-planar gold(III) up to 1.9 mm/s off, most of all where the measured one is near zero."}, "notes": ["Spin–orbit coupling is left out, which can move the gradients at and beside Ta and Au. In our tests it moved some heavy elements' by next to nothing, and Bi's in Bi₂Se₃ by over half.", "The line was fitted to shifts from −1.47 to +2.45 mm/s, so one outside that range may be further off."], "values": {"sites": {"Au1": {"isomer_shift_mm_per_s": null, "quadrupole_splitting_mm_per_s": -0.68, "Vzz_1e21_V_per_m2": -6.43, "asymmetry": 0.06, "Vzz_axis": "along b"}, "Au2": {"isomer_shift_mm_per_s": null, "quadrupole_splitting_mm_per_s": -0.67, "Vzz_1e21_V_per_m2": -6.34, "asymmetry": 0.13, "Vzz_axis": "along b"}}}, "structure": {"cell": {"a": 4.138, "b": 12.237, "c": 4.133}, "sites": [["Ta", "2a", 0, 0, 0], ["Nb", "2c", 0.5, 0, 0.5], ["Au", "4i", 0, 0.3381, 0], ["Au", "4j", 0, 0.1621, 0.5]], "relaxed_in": "r²SCAN", "starting_structure": "a calculated one from the Alexandria database"}, "ground_state": {"method": "r²SCAN", "program": "dft", "energy_above_hull_meV_per_atom": 15, "magnetic_order": "none"}, "notes_on_the_results": {"notes": ["The parameters are for atoms at rest. Velocities are for the γ ray of 77.3 keV. The splitting has the sign of eQVzz, for the ground level's tabulated quadrupole moment Q of +547 mb (Stone, IAEA, INDC(NDS)-0833, 2021). A site's number counts its element's sites in the structure's order.", "At Au1 the isomer shift comes out as +2.80 mm/s.", "At Au2 the isomer shift comes out as +2.76 mm/s.", "By Löwdin's projections in the DFT code, Au1's d orbitals hold 9.61 electrons, and dxy + dx²−y² − (dxz + dyz)/2 − dz² is +0.03, with z along the axis of Vzz; Au2's d orbitals hold 9.61 electrons, and dxy + dx²−y² − (dxz + dyz)/2 − dz² is +0.03, with z along the axis of Vzz. These counts move charge from anions to cations, so they compare only between sites with like neighbours, and to about 0.03 electron. A positive imbalance makes Vzz more positive, but uneven p orbitals, which aren't counted, often outweigh it.", "The isomer shift is against a source in Pt, from the density at the nucleus by a straight line that is fitted to the measured shifts of 12 sites. It misses those by nearly a fifth of their range, so the shift isn't given as a value."]}, "run_times": {"this_property": ["r²SCAN single point with electric field gradients (6 atoms, 3,900 k-points): 70 s on 4 vCPUs (Intel Xeon).", "r²SCAN single point with electric field gradients on a coarser k-mesh as a check (6 atoms, 2,025 k-points): 57 s on 4 vCPUs (Intel Xeon).", "r²SCAN single point (6 atoms, 768 k-points): 24 s on 4 vCPUs (AMD EPYC).", "Together these used 10 vCPU-minutes."]}}